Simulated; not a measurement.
{"material": "amorphous Ge₃₀Se₄₂Te₂₈", "nominal_atomic_percent": {"Ge": 30.0, "Se": 42.0, "Te": 28.0}, "how_its_cells_were_made": "A learned potential (a NEP) cooled 6 melts of about 100 atoms (starting temperature 1200 K) at 0.7 K/ps, under 0.3 GPa, and another, PET-MAD, annealed them. VASP, in r²SCAN+rVV10 without spin, then relaxed each glass's atoms and volume at 0 K. The melts were cooled under a load, which was chosen to bring six trial glasses near their measured densities. So fast a quench leaves more disorder than a real glass has, and the composition may really crystallise or unmix.", "cell": "Number 5 of 6. One cell's values scatter about the glass's.", "atoms_in_the_cell": {"Ge": 30, "Se": 42, "Te": 28}, "structure": {"method": "A learned potential's quench, last relaxed in r²SCAN+rVV10 by our DFT code.", "cubic_cell_side_angstrom": 14.664, "positions_angstrom": {"Ge": [[13.34, 0.63, 6.3], [8.49, 11.02, 9.15], [14.31, 14.22, 12.49], [0.46, 12.07, 3.95], [2.05, 2.22, 14.46], [12.24, 3.65, 6.24], [8.15, 1.07, 1.71], [11.31, 5.78, 13.3], [5.79, 4.38, 6.53], [1.93, 10.74, 0.73], [5.98, 5.75, 2.92], [9.74, 10.36, 13.84], [13.64, 6.47, 4.44], [0.94, 8.71, 6.72], [4.7, 2.74, 1.29], [3.77, 12.68, 0.77], [11.7, 9.85, 9.28], [6.09, 9.7, 10.77], [3.71, 12.99, 5.65], [9.35, 3.31, 11.62], [2.96, 1.11, 7.33], [4.92, 2.41, 10.0], [7.3, 8.73, 4.29], [6.26, 11.31, 13.95], [9.24, 3.32, 8.16], [0.07, 11.77, 7.45], [0.33, 0.45, 9.51], [9.46, 8.64, 11.85], [2.1, 4.28, 11.41], [4.19, 6.63, 9.12]], "Se": [[5.2, 5.03, 0.82], [8.34, 5.42, 3.03], [11.79, 4.97, 0.77], [11.91, 11.19, 14.26], [13.5, 7.34, 6.62], [9.91, 2.5, 2.42], [10.22, 1.23, 8.79], [2.76, 11.44, 4.12], [12.2, 4.65, 4.08], [10.82, 9.48, 7.06], [9.07, 10.01, 3.25], [8.07, 4.4, 9.9], [6.09, 6.52, 7.61], [11.23, 1.57, 5.65], [6.09, 1.56, 2.81], [1.15, 5.61, 4.09], [11.55, 1.04, 1.59], [8.41, 12.26, 13.48], [11.57, 4.15, 11.6], [13.09, 8.11, 2.8], [2.47, 2.66, 2.11], [2.52, 2.07, 10.69], [5.66, 8.07, 2.69], [1.07, 4.22, 13.54], [3.58, 0.56, 4.98], [9.04, 6.64, 13.2], [14.5, 11.44, 1.77], [5.71, 11.29, 1.54], [7.64, 1.18, 14.02], [10.46, 11.54, 10.42], [4.31, 1.88, 13.76], [4.54, 12.55, 13.02], [6.46, 9.05, 13.02], [4.02, 3.47, 7.83], [4.6, 4.62, 4.49], [10.92, 4.94, 7.73], [6.54, 11.96, 10.13], [1.14, 13.24, 10.97], [8.01, 8.62, 9.68], [13.56, 1.42, 11.3], [13.73, 10.82, 5.41], [11.36, 7.8, 10.5]], "Te": [[1.85, 6.2, 7.89], [9.16, 8.58, 1.07], [0.45, 5.95, 10.25], [14.51, 14.61, 4.05], [12.89, 13.55, 8.17], [8.61, 13.34, 2.53], [13.98, 6.6, 0.94], [3.85, 9.17, 9.6], [11.87, 13.45, 13.01], [14.22, 10.07, 9.44], [2.28, 7.85, 4.51], [5.91, 9.71, 6.31], [2.7, 12.73, 8.08], [2.67, 8.26, 13.02], [13.0, 7.76, 13.05], [5.0, 14.6, 8.68], [0.69, 0.06, 0.16], [14.49, 2.78, 7.26], [9.37, 11.56, 6.75], [0.79, 10.27, 13.05], [7.75, 2.75, 6.13], [9.1, 0.8, 11.07], [8.55, 6.62, 5.24], [2.26, 8.07, 1.15], [4.52, 5.36, 11.38], [11.36, 13.69, 3.13], [7.88, 3.71, 13.71], [6.24, 12.35, 5.59]]}}, "density": {"method": "The volume that VASP's r²SCAN+rVV10 gave after the learned potential's quench.", "known_error": "It was about 4% under the measured density in 32 chalcogenide glasses and films.", "g_per_cm3": 4.78}, "thermal_conductivity": {"method": "Calculated by the harmonic theory of Allen and Feldman, in r²SCAN+rVV10 without spin, by our plane-wave PAW DFT code. That relaxed the cell's atoms again at its volume, to 0.003 eV/Å, and found its force constants by perturbation theory, at 300 eV and Γ. They were interpolated to 4×4×4 wavevectors. The long-ranged forces of the Born charges are left out in this cell, where the filled and empty levels at that k-point, which may be a defect's, lie within 0.5 eV, and the levels there are smeared by 0.05 eV. A mode's diffusivity sums its couplings to the others by the heat flux, and we gave that sum's delta function a Gaussian's standard deviation of 0.35 meV, which is four spacings of the lower half of the modes. The modes have Bose–Einstein statistics, and the structure is frozen at every temperature. Anharmonicity, the long free paths of sound waves, any electrons' heat and a film's interfaces are left out.", "known_error": "It usually reads low, and it failed its check on changes. For about 35 chalcogenide glasses and films at room temperature, it gave a median of about 0.75 of the measured value, and 0.6 to 1.15 for eight in ten. Most bulk selenides read about 0.7, as did Ge₂Sb₂Te₅, the best-measured film, while one laboratory's films and two Te-rich glasses mostly read high. It followed the changes among bulk Ge–Ga–Se glasses, but among like tellurides it did worse than assuming none. Other temperatures are unchecked, and many such glasses soften or crystallise below 600 K.", "at_300_k_w_per_m_k": 0.129, "along_x_y_and_z_at_300_k_w_per_m_k": [0.126, 0.124, 0.138], "by_temperature_w_per_m_k": {"100 K": 0.12, "150 K": 0.125, "200 K": 0.128, "250 K": 0.129, "300 K": 0.129, "400 K": 0.13, "500 K": 0.13, "600 K": 0.13}}, "run_times": ["r²SCAN+rVV10 relaxation, perturbation theory and Allen–Feldman sums in our DFT code (100 atoms): 1,126 s on 16 vCPUs (AMD EPYC)."]}